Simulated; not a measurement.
{"formula": "LuY15O24", "space_group": "C2", "property": "refractive index and optical absorption", "method": {"name": "r²SCAN by independent particles, moved to HSE06's gap, without excitons, local fields, phonons or spin–orbit coupling", "program": "dft", "known_error": "In our tests on 54 crystals with direct gaps over 1.2 eV, it missed the refractive index measured below the gap by 3% on average, while Abbe numbers were about a quarter too high, and absorption near the edge was often only half the measured."}, "notes": ["r²SCAN puts lutetium's filled 4f level too high, so it may form the valence top here or mix into it, where a real crystal's doesn't.", "The remaining notes are on the crystal's structure and ground state.", "The gap in r²SCAN is typically 20 to 30% too narrow, by our tests."], "values": {"refractive_index_at_long_wavelengths": 1.89, "electronic_permittivity": 3.56, "refractive_index_at_589_nm": 1.92, "birefringence_at_long_wavelengths": 0.001, "birefringence_at_589_nm": 0.001, "abbe_number": 45, "onset_of_direct_absorption_at_1_per_μm_eV": 5.72, "onset_above_band_gap_eV": 0.1, "onset_of_direct_absorption_at_10_per_μm_eV": 6.49, "direct_absorption_at_589_nm_per_μm": 0, "efficiency_of_an_ideal_solar_cell_0.5_μm_thick_by_direct_absorption_percent": 0.0}, "structure": {"cell": {"a": 14.973, "b": 10.594, "c": 10.593, "beta": 134.95}, "sites": [["Lu", "2a", 0, 0.0005, 0], ["Y", "2a", 0, 0.4996, 0], ["Y", "2b", 0, 0.4345, 0.5], ["Y", "2b", 0, 0.9348, 0.5], ["Y", "4c", 0.0001, 0.2166, 0.2495], ["Y", "4c", 0.0008, 0.7181, 0.25], ["Y", "4c", 0.2169, 0.9677, 0.9676], ["Y", "4c", 0.218, 0.467, 0.4684], ["Y", "4c", 0.2496, 0.2166, 0.2816], ["Y", "4c", 0.2494, 0.7179, 0.2168], ["O", "4c", 0.0964, 0.8492, 0.9893], ["O", "4c", 0.0985, 0.0874, 0.7078], ["O", "4c", 0.0985, 0.3469, 0.2077], ["O", "4c", 0.0985, 0.5874, 0.4892], ["O", "4c", 0.1284, 0.0741, 0.2777], ["O", "4c", 0.1302, 0.358, 0.7821], ["O", "4c", 0.1298, 0.5773, 0.9779], ["O", "4c", 0.1301, 0.858, 0.479], ["O", "4c", 0.139, 0.1182, 0.0201], ["O", "4c", 0.1407, 0.315, 0.5203], ["O", "4c", 0.1413, 0.6185, 0.2615], ["O", "4c", 0.1411, 0.8153, 0.7622]], "relaxed_in": "r²SCAN", "starting_structure": "a guess, made by putting other elements into another crystal's structure, and relaxing or resizing it with learned potentials"}, "ground_state": {"method": "r²SCAN", "program": "dft", "energy_above_hull_meV_per_atom": 1, "magnetic_order": "none"}, "notes_on_the_results": {"notes": ["Every transition is moved up by 1.05 eV, which makes the least direct gap 5.66 eV, as in HSE06. The band gap in HSE06 is 5.63 eV, and without phonons nothing is absorbed between the two.", "The transition across r²SCAN's least direct gap, at Γ, is allowed: its Kane energy 2|p|²/m is 1.66 eV, as a mean over polarisations. That is summed over the 2 transitions within about 0.03 eV of the lowest. Another strong transition lies only 0.09 eV higher, and isn't counted.", "The polarisations' onsets lie close together: their spread, from where one reaches 1 per μm to where all do, is 0.08 eV.", "Up to 13 eV, the mean ε₂, smoothed, has peaks of 4.7 at 8.9 eV and 5.4 at 11.2 eV.", "The onsets share the error of HSE06's gap. In our tests on crystals other than halides to which it gave 4 to 6 eV, HSE06 missed 14 measured band gaps by 0.4 eV on average, nearly always too narrow, and 28 edges of absorption by as much, either way."]}, "run_times": {"this_property": ["HSE06 single point with band energies (40 atoms, 2×2×2 k-mesh, bands at 3 k-points): 67 s on 16 vCPUs (AMD EPYC).", "r²SCAN single point with independent-particle optics, 2 runs (40 atoms, 3×3×3 k-mesh): 36 s (1 k-point for the optics, 158 empty bands) and 19 min (205 empty bands) on 16 vCPUs (AMD EPYC).", "Together these used 5.5 vCPU-hours."]}}